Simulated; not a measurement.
{"formula": "CoIr3", "space_group": "P4/mmm", "property": "relaxed structure and formation energy", "method": {"name": "r²SCAN", "program": "dft", "known_error": "On magnetic metals in our tests, it missed measured formation enthalpies by 0.08 eV per atom and volumes by 2% on average. Its competing phases and elements may have used any of our builds. Put on one zero, their energies agreed within 0.13 meV per atom in nine of ten, but about one magnetic run in fifty ended in another state."}, "notes": ["A learned potential took the relaxation's first steps, and DFT finished it. No distortion of lower symmetry was looked for, except any that an order of spins or orbitals brings, so the crystal may be unstable against one.", "The values with spin–orbit coupling rest on a further run, with no atom moved and the spins started along c. All the others leave it out.", "The hull is built from a list of measured and predicted phases of these elements, in the same method. Most of those were relaxed by a learned potential and then loosely by DFT, which in a few left the potential's cell as it was.", "In our tests the cohesive energies of 22 transition metals missed by 0.4 eV per atom on average, and a compound carries its elements' errors in proportion.", "The states at the Fermi level are averaged over about 0.1 eV.", "A label such as Ir1 counts that element's sites, in the structure's order.", "The formation energy is relative to ferromagnetic fcc Co (lower in r²SCAN than its usual form) and fcc Ir.", "r²SCAN puts the magnetic metals Cr, Fe and Co too low in energy beside many of their compounds, so one that has been made can seem unstable, most of all where that element is among its competing phases. In our tests, the formation energies of CoSb, Co₂P, Zr₂Co, HfCo₂, FeGe, FeSi and Cr₃Si lay about 0.1 to 0.2 eV per atom above measured ones, but those of Pt's alloys with Cr or Fe (CrPt₃, FePt, FePt₃ and Fe₃Pt) lay about as far below.", "r²SCAN can give a metal moments that are too large, or that the real one lacks, and can choose the wrong order."], "values": {"formation_energy_eV_per_atom": 0.03, "energy_above_hull_meV_per_atom": 30, "cohesive_energy_eV_per_atom": 6.49, "band_gap_eV": 0.0, "states_at_fermi_level_per_eV_per_atom": 0.84, "unenhanced_sommerfeld_coefficient_mJ_per_K2_per_mol_of_atoms": 1.97, "density_g_per_cm3": 19.65, "volume_Å3_per_atom": 13.43, "magnetic_order": "ferromagnetic", "kind_of_order_is_decided_in_this_method": true, "net_moment_μB_per_formula_unit": 2.03, "formation_energy_with_spin_orbit_eV_per_atom": 0.024, "band_gap_with_spin_orbit_eV": 0.0, "states_at_fermi_level_with_spin_orbit_per_eV_per_atom": 0.86, "dimensions_of_bonding": 3, "is_polar": false, "nearest_neighbours_Å": {"Co–Ir": 2.6, "Ir–Ir": 2.7}, "neighbours": {"Co": "8 Ir at 2.60 Å and 4 Co at 2.70 Å [cuboctahedron]", "Ir1": "12 Ir (4 at 2.70 and 8 at 2.71 Å) [cuboctahedron]", "Ir2": "4 Co at 2.60 Å and 8 Ir (4 at 2.70 and 4 at 2.71 Å) [cuboctahedron]"}, "lowest_mixture_of_other_formulas": [{"formula": "Ir", "share_of_atoms": 0.75}, {"formula": "Co", "share_of_atoms": 0.25}], "energy_above_that_mixture_meV_per_atom": 30}, "structure": {"cell": {"a": 2.698, "c": 7.382}, "sites": [["Co", "1a", 0, 0, 0], ["Ir", "1b", 0, 0, 0.5], ["Ir", "2h", 0.5, 0.5, 0.2401]], "relaxed_in": "r²SCAN", "before_relaxation": {"source": "a calculated one from the Alexandria database", "space_group": "P4/mmm", "cell": {"a": 2.715, "c": 7.432}, "sites": [["Co", "1a", 0, 0, 0], ["Ir", "1b", 0, 0, 0.5], ["Ir", "2h", 0.5, 0.5, 0.2395]]}}, "notes_on_the_results": {"notes": ["Another structure of this formula, one built by analogy with a form of NiIr₃, in space group I4/mmm, lies 27 meV per atom below the crystal. That structure has a formation energy of 0.003 eV per atom and 13.6 Å³ per atom, and is listed with 4 atoms in its primitive cell. On its own mesh of k-points, that structure's gap is zero in r²SCAN."]}, "run_times": {"relaxation_and_ground_state": ["The learned potential PET-OMat, first guess at the structure, which DFT may not use (4 atoms): 10 s on 4 vCPUs (Intel Xeon).", "r²SCAN single point, 13 runs: from 5 s (4 atoms, 800 k-points, light settings) to 38 s (16 atoms, 200 k-points, spin-polarised, light settings) on 4 vCPUs (AMD EPYC), summing to 3.4 min.", "r²SCAN single point, 4 runs (16 atoms, spin-polarised): from 12 s (216 k-points, light settings) to 61 s (384 k-points, light settings) on 16 vCPUs (AMD EPYC), summing to 2.2 min.", "r²SCAN relaxation (4 atoms, 726 k-points, spin-polarised, 5 steps): 17 s on 4 vCPUs (AMD EPYC).", "r²SCAN relaxation, 7 runs (spin-polarised): from 10 s (8 atoms, 384 k-points, 5 steps) to 77 s (16 atoms, 1,156 k-points, 5 steps) on 16 vCPUs (AMD EPYC), summing to 3.0 min.", "r²SCAN single point with band energies (4 atoms, 4,624 k-points, bands at 355 k-points, spin-polarised): 14 s on 16 vCPUs (AMD EPYC).", "r²SCAN single point with density of states (4 atoms, 3,200 k-points, spin-polarised): 14 s on 16 vCPUs (AMD EPYC).", "r²SCAN+SOC single point with density of states (4 atoms, 3,200 k-points): 28 s on 16 vCPUs (AMD EPYC).", "Together these used 1.9 vCPU-hours."]}}